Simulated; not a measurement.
{"material": "amorphous Ho₀.₇Ga₀.₃O₁.₅ on 4H-SiC", "family": "amorphous insulators on GaN and silicon carbide", "design": {"channel": "4H-SiC", "host": "Ho", "guest": "Ga", "share": 0.3, "nitrogen": 0}, "what": "one periodic stack of amorphous Ho₀.₇Ga₀.₃O₁.₅ and 4H-SiC(0001), with two interfaces", "formula": "Ga12Ho28C120H24O72Si120", "method": "Quenched from the melt with the learned potential PET-MAD, and partly relaxed in r²SCAN (our DFT code) with the channel's inner planes held. The barriers use this stack's line-up, HSE06 edges for the channel, and dielectric-dependent PBE0 edges for the vibrating glass. The channel is two mirrored halves, whose backs are capped with hydrogen and face each other across a gap.", "check_against_measurements": {"summary": "Barriers for holes were compared with 18 photoemission values from three groups, mostly of simple oxides on GaN. A change of insulator within one group's values was 0.63 eV off, against 1.03 eV for predicting no change, but among the metal oxides alone it was hardly better than predicting no change. Barriers for electrons failed the same check (1.6 eV off, no better than no change), and oxynitrides, the interface's own dipole and the other properties are unchecked.", "properties": {"barrier for holes": {"bar": "missed, with an error in a change of 0.63 eV, where 0.5 was allowed and predicting no change gives 1.03", "least_change_taken_as_resolved": "0.65 eV"}}, "failed": {"barrier for electrons": "an error in a change of 1.63 eV, against a bar of 0.50 and 1.60 for predicting no change"}}, "known_limit": "Against 12 measured cases on GaN and SiC, ten of this method's conduction edges were within about 0.8 eV, as often high as low. MgO's was about 3 eV too low, and that of an oxide of Al and Ti 1.5 eV too high. So a change in the barrier for electrons between insulators was no better than predicting none. Where our DFT code holds a lanthanide's 4f shell in the core, it uses pslibrary's PAW files with an added f projector. That projector was set by agreement with VASP, so a repeat in VASP isn't wholly independent.", "caveats": ["The learned potential treated Ho as Y. DFT has Ho with its 4f shell in the core, so the edges leave out any 4f levels.", "By our own rule, a cell is partly crystallised if its cations' strongest Bragg peak is over half a perfect crystal's. Glassy ones have 0.15 to 0.4 of it, and some lie between.", "The hybrid's gaps of these glasses can miss those of real films by about 2 eV either way. Silica's is 9.9 eV against a measured 8.9 (Afanas'ev and Stesmans, 2000), and MgO's barriers on GaN are 2.3 eV for holes and 0.1 for electrons, against a measured 1.2 and 2.8 (Supardan and colleagues, 2019)."], "quench_ps": 13.8, "partly_crystallised": false, "strongest_bragg_peak_of_the_cations": 0.341, "barriers_ev": {"electrons": -0.655, "holes": 2.888}, "r2scan_gap_at_one_k_point_ev": 1.969, "largest_force_left_ev_angstrom": 0.095, "structure_from_learned_potential": {"lattice_angstrom": [[9.228, 5.328, 0.0], [-9.228, 5.328, 0.0], [0.0, 0.0, 45.665]], "sites_fractional": [["Si", 0.001, 0.5013, 0.6001], ["Si", 0.1632, 0.8375, 0.5998], ["Si", 0.9954, 0.9955, 0.6014], ["Si", 0.1649, 0.3279, 0.6018], ["Si", 0.3271, 0.6645, 0.5982], ["Si", 0.3339, 0.1663, 0.6008], ["Si", 0.5014, 0.4975, 0.5993], ["Si", 0.662, 0.828, 0.6008], ["Si", 0.4941, 0.993, 0.6], ["Si", 0.6671, 0.328, 0.5992], ["Si", 0.8324, 0.6645, 0.6012], ["Si", 0.829, 0.1635, 0.6009], ["C", 0.1633, 0.6686, 0.5855], ["C", 0.3322, 0.001, 0.5863], ["C", 0.1647, 0.1625, 0.5875], ["C", 0.3314, 0.4961, 0.5871], ["C", 0.4975, 0.8291, 0.5859], ["C", 0.5, 0.3311, 0.5863], ["C", 0.6656, 0.6644, 0.5864], ["C", 0.8299, 0.9969, 0.5875], ["C", 0.6636, 0.161, 0.586], ["C", 0.8325, 0.4977, 0.5868], ["C", 0.9956, 0.8321, 0.5861], ["C", 0.9993, 0.3312, 0.5874], ["Si", 0.1657, 0.6672, 0.5447], ["Si", 0.3332, 0.0005, 0.5451], ["Si", 0.1661, 0.1656, 0.5456], ["Si", 0.3328, 0.4989, 0.5452], ["Si", 0.5, 0.8329, 0.5449], ["Si", 0.4999, 0.3327, 0.5449], ["Si", 0.6667, 0.6665, 0.5452], ["Si", 0.8327, 0.9993, 0.5456], ["Si", 0.6663, 0.1656, 0.545], ["Si", 0.8334, 0.4999, 0.5453], ["Si", 0.999, 0.8333, 0.5452], ["Si", 0.9999, 0.3329, 0.5456], ["C", 0.1667, 0.5, 0.5313], ["C", 0.3333, 0.8333, 0.5313], ["C", 0.1667, 1.0, 0.5313], ["C", 0.3333, 0.3333, 0.5313], ["C", 0.5, 0.6667, 0.5313], ["C", 0.5, 0.1667, 0.5313], ["C", 0.6667, 0.5, 0.5313], ["C", 0.8333, 0.8333, 0.5313], ["C", 0.6667, 1.0, 0.5313], ["C", 0.8333, 0.3333, 0.5313], ["C", 0.0, 0.6667, 0.5313], ["C", 0.0, 0.1667, 0.5313], ["Si", 0.1667, 0.5, 0.4898], ["Si", 0.3333, 0.8333, 0.4898], ["Si", 0.1667, 1.0, 0.4898], ["Si", 0.3333, 0.3333, 0.4898], ["Si", 0.5, 0.6667, 0.4898], ["Si", 0.5, 0.1667, 0.4898], ["Si", 0.6667, 0.5, 0.4898], ["Si", 0.8333, 0.8333, 0.4898], ["Si", 0.6667, 1.0, 0.4898], ["Si", 0.8333, 0.3333, 0.4898], ["Si", 0.0, 0.6667, 0.4898], ["Si", 0.0, 0.1667, 0.4898], ["C", 0.1667, 0.6667, 0.476], ["C", 0.3333, 0.0, 0.476], ["C", 0.1667, 0.1667, 0.476], ["C", 0.3333, 0.5, 0.476], ["C", 0.5, 0.8333, 0.476], ["C", 0.5, 0.3333, 0.476], ["C", 0.6667, 0.6667, 0.476], ["C", 0.8333, 0.0, 0.476], ["C", 0.6667, 0.1667, 0.476], ["C", 0.8333, 0.5, 0.476], ["C", 0.0, 0.8333, 0.476], ["C", 0.0, 0.3333, 0.476], ["Si", 0.1667, 0.6667, 0.4347], ["Si", 0.3333, 0.0, 0.4347], ["Si", 0.1667, 0.1667, 0.4347], ["Si", 0.3333, 0.5, 0.4347], ["Si", 0.5, 0.8333, 0.4347], ["Si", 0.5, 0.3333, 0.4347], ["Si", 0.6667, 0.6667, 0.4347], ["Si", 0.8333, 0.0, 0.4347], ["Si", 0.6667, 0.1667, 0.4347], ["Si", 0.8333, 0.5, 0.4347], ["Si", 0.0, 0.8333, 0.4347], ["Si", 0.0, 0.3333, 0.4347], ["C", 1.0, 0.5, 0.421], ["C", 0.1667, 0.8333, 0.421], ["C", 0.0, 0.0, 0.421], ["C", 0.1667, 0.3333, 0.421], ["C", 0.3333, 0.6667, 0.421], ["C", 0.3333, 0.1667, 0.421], ["C", 0.5, 0.5, 0.421], ["C", 0.6667, 0.8333, 0.421], ["C", 0.5, 1.0, 0.421], ["C", 0.6667, 0.3333, 0.421], ["C", 0.8333, 0.6667, 0.421], ["C", 0.8333, 0.1667, 0.421], ["Si", 1.0, 0.5, 0.3796], ["Si", 0.1667, 0.8333, 0.3796], ["Si", 0.0, 0.0, 0.3796], ["Si", 0.1667, 0.3333, 0.3796], ["Si", 0.3333, 0.6667, 0.3796], ["Si", 0.3333, 0.1667, 0.3796], ["Si", 0.5, 0.5, 0.3796], ["Si", 0.6667, 0.8333, 0.3796], ["Si", 0.5, 1.0, 0.3796], ["Si", 0.6667, 0.3333, 0.3796], ["Si", 0.8333, 0.6667, 0.3796], ["Si", 0.8333, 0.1667, 0.3796], ["C", 0.1667, 0.6667, 0.3658], ["C", 0.3333, 0.0, 0.3658], ["C", 0.1667, 0.1667, 0.3658], ["C", 0.3333, 0.5, 0.3658], ["C", 0.5, 0.8333, 0.3658], ["C", 0.5, 0.3333, 0.3658], ["C", 0.6667, 0.6667, 0.3658], ["C", 0.8333, 0.0, 0.3658], ["C", 0.6667, 0.1667, 0.3658], ["C", 0.8333, 0.5, 0.3658], ["C", 0.0, 0.8333, 0.3658], ["C", 0.0, 0.3333, 0.3658], ["H", 0.1667, 0.6667, 0.3423], ["H", 0.3333, 0.0, 0.3423], ["H", 0.1667, 0.1667, 0.3423], ["H", 0.3333, 0.5, 0.3423], ["H", 0.5, 0.8333, 0.3423], ["H", 0.5, 0.3333, 0.3423], ["H", 0.6667, 0.6667, 0.3423], ["H", 0.8333, 0.0, 0.3423], ["H", 0.6667, 0.1667, 0.3423], ["H", 0.8333, 0.5, 0.3423], ["H", 0.0, 0.8333, 0.3423], ["H", 0.0, 0.3333, 0.3423], ["Si", 0.0018, 0.5061, 0.0008], ["Si", 0.1658, 0.838, 0.9992], ["Si", 0.9964, 0.0028, 0.0009], ["Si", 0.165, 0.3378, 0.9975], ["Si", 0.333, 0.6726, 0.9989], ["Si", 0.3301, 0.1687, 0.9995], ["Si", 0.4988, 0.5036, 0.9979], ["Si", 0.6675, 0.8371, 0.0022], ["Si", 0.4972, 0.0062, 0.9996], ["Si", 0.6658, 0.3368, 0.9985], ["Si", 0.8325, 0.6729, 0.0001], ["Si", 0.832, 0.1692, 0.9981], ["C", 0.168, 0.6723, 0.0138], ["C", 0.3313, 0.0035, 0.0138], ["C", 0.1648, 0.1713, 0.0129], ["C", 0.3318, 0.5034, 0.0121], ["C", 0.499, 0.8382, 0.0133], ["C", 0.499, 0.3363, 0.0125], ["C", 0.6647, 0.6677, 0.014], ["C", 0.8325, 0.0048, 0.0146], ["C", 0.6663, 0.171, 0.0128], ["C", 0.832, 0.5039, 0.0129], ["C", 0.9993, 0.8367, 0.0139], ["C", 0.9993, 0.3361, 0.0127], ["Si", 0.1673, 0.6678, 0.055], ["Si", 0.3329, 0.0006, 0.055], ["Si", 0.1665, 0.168, 0.0547], ["Si", 0.3328, 0.5003, 0.0542], ["Si", 0.4994, 0.8341, 0.0549], ["Si", 0.5, 0.3339, 0.0544], ["Si", 0.6661, 0.6661, 0.0551], ["Si", 0.8334, 0.0013, 0.0554], ["Si", 0.6668, 0.1676, 0.0545], ["Si", 0.8327, 0.5004, 0.0548], ["Si", 1.0, 0.8337, 0.0551], ["Si", 0.0001, 0.3334, 0.0545], ["C", 0.1667, 0.5, 0.0688], ["C", 0.3333, 0.8333, 0.0688], ["C", 0.1667, 1.0, 0.0688], ["C", 0.3333, 0.3333, 0.0688], ["C", 0.5, 0.6667, 0.0688], ["C", 0.5, 0.1667, 0.0688], ["C", 0.6667, 0.5, 0.0688], ["C", 0.8333, 0.8333, 0.0688], ["C", 0.6667, 1.0, 0.0688], ["C", 0.8333, 0.3333, 0.0688], ["C", 0.0, 0.6667, 0.0688], ["C", 0.0, 0.1667, 0.0688], ["Si", 0.1667, 0.5, 0.1103], ["Si", 0.3333, 0.8333, 0.1103], ["Si", 0.1667, 1.0, 0.1103], ["Si", 0.3333, 0.3333, 0.1103], ["Si", 0.5, 0.6667, 0.1103], ["Si", 0.5, 0.1667, 0.1103], ["Si", 0.6667, 0.5, 0.1103], ["Si", 0.8333, 0.8333, 0.1103], ["Si", 0.6667, 1.0, 0.1103], ["Si", 0.8333, 0.3333, 0.1103], ["Si", 0.0, 0.6667, 0.1103], ["Si", 0.0, 0.1667, 0.1103], ["C", 0.1667, 0.6667, 0.1241], ["C", 0.3333, 0.0, 0.1241], ["C", 0.1667, 0.1667, 0.1241], ["C", 0.3333, 0.5, 0.1241], ["C", 0.5, 0.8333, 0.1241], ["C", 0.5, 0.3333, 0.1241], ["C", 0.6667, 0.6667, 0.1241], ["C", 0.8333, 0.0, 0.1241], ["C", 0.6667, 0.1667, 0.1241], ["C", 0.8333, 0.5, 0.1241], ["C", 0.0, 0.8333, 0.1241], ["C", 0.0, 0.3333, 0.1241], ["Si", 0.1667, 0.6667, 0.1654], ["Si", 0.3333, 0.0, 0.1654], ["Si", 0.1667, 0.1667, 0.1654], ["Si", 0.3333, 0.5, 0.1654], ["Si", 0.5, 0.8333, 0.1654], ["Si", 0.5, 0.3333, 0.1654], ["Si", 0.6667, 0.6667, 0.1654], ["Si", 0.8333, 0.0, 0.1654], ["Si", 0.6667, 0.1667, 0.1654], ["Si", 0.8333, 0.5, 0.1654], ["Si", 0.0, 0.8333, 0.1654], ["Si", 0.0, 0.3333, 0.1654], ["C", 1.0, 0.5, 0.1791], ["C", 0.1667, 0.8333, 0.1791], ["C", 0.0, 0.0, 0.1791], ["C", 0.1667, 0.3333, 0.1791], ["C", 0.3333, 0.6667, 0.1791], ["C", 0.3333, 0.1667, 0.1791], ["C", 0.5, 0.5, 0.1791], ["C", 0.6667, 0.8333, 0.1791], ["C", 0.5, 1.0, 0.1791], ["C", 0.6667, 0.3333, 0.1791], ["C", 0.8333, 0.6667, 0.1791], ["C", 0.8333, 0.1667, 0.1791], ["Si", 1.0, 0.5, 0.2206], ["Si", 0.1667, 0.8333, 0.2206], ["Si", 0.0, 0.0, 0.2206], ["Si", 0.1667, 0.3333, 0.2206], ["Si", 0.3333, 0.6667, 0.2206], ["Si", 0.3333, 0.1667, 0.2206], ["Si", 0.5, 0.5, 0.2206], ["Si", 0.6667, 0.8333, 0.2206], ["Si", 0.5, 1.0, 0.2206], ["Si", 0.6667, 0.3333, 0.2206], ["Si", 0.8333, 0.6667, 0.2206], ["Si", 0.8333, 0.1667, 0.2206], ["C", 0.1667, 0.6667, 0.2344], ["C", 0.3333, 0.0, 0.2344], ["C", 0.1667, 0.1667, 0.2344], ["C", 0.3333, 0.5, 0.2344], ["C", 0.5, 0.8333, 0.2344], ["C", 0.5, 0.3333, 0.2344], ["C", 0.6667, 0.6667, 0.2344], ["C", 0.8333, 0.0, 0.2344], ["C", 0.6667, 0.1667, 0.2344], ["C", 0.8333, 0.5, 0.2344], ["C", 0.0, 0.8333, 0.2344], ["C", 0.0, 0.3333, 0.2344], ["H", 0.1667, 0.6667, 0.2578], ["H", 0.3333, 0.0, 0.2578], ["H", 0.1667, 0.1667, 0.2578], ["H", 0.3333, 0.5, 0.2578], ["H", 0.5, 0.8333, 0.2578], ["H", 0.5, 0.3333, 0.2578], ["H", 0.6667, 0.6667, 0.2578], ["H", 0.8333, 0.0, 0.2578], ["H", 0.6667, 0.1667, 0.2578], ["H", 0.8333, 0.5, 0.2578], ["H", 0.0, 0.8333, 0.2578], ["H", 0.0, 0.3333, 0.2578], ["O", 0.5701, 0.2635, 0.8717], ["O", 0.9541, 0.1254, 0.905], ["Ho", 0.36, 0.9816, 0.8019], ["Ho", 0.9109, 0.7146, 0.8099], ["Ga", 0.2891, 0.3987, 0.7241], ["O", 0.9911, 0.4042, 0.8073], ["O", 0.3595, 0.3107, 0.7489], ["Ho", 0.4863, 0.1767, 0.9325], ["Ho", 0.2013, 0.7795, 0.8665], ["O", 0.9214, 0.3534, 0.7471], ["O", 0.8319, 0.6686, 0.6364], ["O", 0.3227, 0.1647, 0.9637], ["Ga", 0.8247, 0.8389, 0.9431], ["Ga", 0.3117, 0.4656, 0.8433], ["O", 0.3406, 0.7125, 0.6929], ["Ho", 0.6534, 0.9111, 0.8085], ["O", 0.1448, 0.7627, 0.8168], ["Ho", 0.0421, 0.2348, 0.8153], ["O", 0.0217, 0.524, 0.6948], ["Ga", 0.4609, 0.7222, 0.8774], ["O", 0.502, 0.5089, 0.9625], ["O", 0.8215, 0.2148, 0.6956], ["O", 0.1622, 0.3399, 0.9606], ["O", 0.9891, 0.992, 0.6378], ["O", 0.2969, 0.4609, 0.8025], ["Ho", 0.5697, 0.0609, 0.8663], ["O", 0.5753, 0.6118, 0.7505], ["O", 0.613, 0.1019, 0.8128], ["O", 0.6696, 0.5223, 0.909], ["O", 0.3508, 0.2049, 0.8072], ["O", 0.8682, 0.0327, 0.8302], ["Ho", 0.8506, 0.9211, 0.8762], ["O", 0.4356, 0.4596, 0.6951], ["O", 0.9745, 0.8807, 0.915], ["O", 0.0144, 0.5098, 0.636], ["O", 0.296, 0.6283, 0.8513], ["Ga", 0.8447, 0.195, 0.9232], ["O", 0.2642, 0.0237, 0.9063], ["O", 0.7202, 0.939, 0.7562], ["Ga", 0.6143, 0.5869, 0.7128], ["O", 0.349, 0.998, 0.8492], ["O", 0.7927, 0.6144, 0.704], ["O", 0.3994, 0.5913, 0.908], ["O", 0.8748, 0.7328, 0.8551], ["O", 0.406, 0.8504, 0.8927], ["O", 0.5249, 0.0123, 0.7145], ["Ho", 0.5101, 0.4629, 0.7925], ["O", 0.1621, 0.3159, 0.6379], ["Ho", 0.4581, 0.6448, 0.6637], ["Ho", 0.8462, 0.5174, 0.9346], ["O", 0.1616, 0.8525, 0.635], ["O", 0.6758, 0.8382, 0.9666], ["Ho", 0.343, 0.2015, 0.864], ["O", 0.3358, 0.6821, 0.9627], ["O", 0.3452, 0.1847, 0.6377], ["O", 0.6365, 0.3178, 0.7521], ["O", 0.1835, 0.2785, 0.8535], ["O", 0.8296, 0.1614, 0.9629], ["O", 0.1079, 0.6808, 0.7519], ["O", 0.5675, 0.2794, 0.6882], ["Ga", 0.7393, 0.7789, 0.7637], ["O", 0.0891, 0.6816, 0.9089], ["O", 0.735, 0.4827, 0.8114], ["Ho", 0.8226, 0.8126, 0.6676], ["O", 0.6582, 0.3139, 0.6352], ["O", 0.8219, 0.1672, 0.6369], ["Ho", 0.9157, 0.1291, 0.7304], ["Ga", 0.0878, 0.5219, 0.7321], ["Ho", 0.2052, 0.6099, 0.7926], ["Ga", 0.1286, 0.8562, 0.9264], ["Ho", 0.7849, 0.3993, 0.714], ["O", 0.9321, 0.3873, 0.9132], ["O", 0.167, 0.8409, 0.9639], ["Ho", 0.1769, 0.7064, 0.6634], ["O", 0.3678, 0.3033, 0.91], ["O", 0.0083, 0.5168, 0.9652], ["Ga", 0.2332, 0.1674, 0.7746], ["O", 0.6477, 0.0979, 0.9118], ["O", 0.4915, 0.0116, 0.9636], ["Ho", 0.9998, 0.3359, 0.6644], ["O", 0.9852, 0.9973, 0.9651], ["O", 0.6955, 0.8259, 0.9117], ["O", 0.9225, 0.8139, 0.7662], ["O", 0.9624, 0.9701, 0.7029], ["Ho", 0.4784, 0.8072, 0.732], ["O", 0.3126, 0.6609, 0.6338], ["O", 0.5065, 0.4909, 0.6361], ["Ho", 0.0729, 0.8549, 0.7313], ["Ho", 0.7687, 0.3175, 0.7896], ["Ho", 0.1432, 0.1505, 0.9321], ["Ho", 0.6878, 0.5, 0.8623], ["Ho", 0.6235, 0.107, 0.6684], ["O", 0.8344, 0.6846, 0.9636], ["Ho", 0.1618, 0.5217, 0.9329], ["O", 0.4843, 0.9779, 0.6352], ["O", 0.6536, 0.8133, 0.637], ["O", 0.4856, 0.4669, 0.846], ["Ho", 0.4344, 0.1469, 0.7267], ["O", 0.2392, 0.0096, 0.6993], ["O", 0.2526, 0.0104, 0.7611], ["Ga", 0.5181, 0.3393, 0.6538], ["O", 0.0597, 0.159, 0.7704], ["O", 0.2607, 0.5355, 0.7434], ["O", 0.1237, 0.278, 0.702], ["O", 0.6799, 0.7145, 0.802], ["Ga", 0.4914, 0.4919, 0.9231], ["O", 0.6112, 0.8592, 0.8555], ["O", 0.4199, 0.8207, 0.783], ["Ho", 0.1557, 0.116, 0.671], ["O", 0.6281, 0.76, 0.6977], ["O", 0.6678, 0.34, 0.9619], ["Ho", 0.5288, 0.8619, 0.9361]]}, "structure_after_r2scan": {"lattice_angstrom": [[9.228, 5.328, 0.0], [-9.228, 5.328, 0.0], [0.0, 0.0, 45.665]], "sites_fractional": [["Si", 0.0027, 0.4997, 0.6006], ["Si", 0.1647, 0.8358, 0.6008], ["Si", 0.9977, 0.9954, 0.6015], ["Si", 0.1671, 0.3271, 0.602], ["Si", 0.3299, 0.6632, 0.5986], ["Si", 0.3358, 0.1654, 0.6011], ["Si", 0.5029, 0.4965, 0.5996], ["Si", 0.6642, 0.8278, 0.6012], ["Si", 0.4961, 0.9923, 0.6005], ["Si", 0.6685, 0.3271, 0.5995], ["Si", 0.8334, 0.6632, 0.6015], ["Si", 0.8308, 0.1635, 0.6009], ["C", 0.1655, 0.6675, 0.5863], ["C", 0.3333, 0.9995, 0.5869], ["C", 0.1666, 0.162, 0.5878], ["C", 0.3331, 0.4953, 0.5873], ["C", 0.4992, 0.8285, 0.5863], ["C", 0.5015, 0.3303, 0.5866], ["C", 0.667, 0.6638, 0.5868], ["C", 0.8317, 0.9968, 0.5879], ["C", 0.6649, 0.1606, 0.5863], ["C", 0.8342, 0.4969, 0.5873], ["C", 0.9975, 0.8311, 0.5868], ["C", 0.001, 0.3305, 0.5876], ["Si", 0.1661, 0.6671, 0.545], ["Si", 0.3332, 0.0001, 0.5454], ["Si", 0.1664, 0.1654, 0.5456], ["Si", 0.3331, 0.4988, 0.5453], ["Si", 0.5002, 0.8327, 0.5451], ["Si", 0.5001, 0.3326, 0.545], ["Si", 0.6668, 0.6664, 0.5453], ["Si", 0.8329, 0.9992, 0.5457], ["Si", 0.6664, 0.1654, 0.5451], ["Si", 0.8337, 0.4997, 0.5455], ["Si", 0.9994, 0.833, 0.5454], ["Si", 0.0002, 0.3328, 0.5456], ["C", 0.1667, 0.5, 0.5313], ["C", 0.3333, 0.8333, 0.5313], ["C", 0.1667, 1.0, 0.5313], ["C", 0.3333, 0.3333, 0.5313], ["C", 0.5, 0.6667, 0.5313], ["C", 0.5, 0.1667, 0.5313], ["C", 0.6667, 0.5, 0.5313], ["C", 0.8333, 0.8333, 0.5313], ["C", 0.6667, 1.0, 0.5313], ["C", 0.8333, 0.3333, 0.5313], ["C", 0.0, 0.6667, 0.5313], ["C", 0.0, 0.1667, 0.5313], ["Si", 0.1667, 0.5, 0.4898], ["Si", 0.3333, 0.8333, 0.4898], ["Si", 0.1667, 1.0, 0.4898], ["Si", 0.3333, 0.3333, 0.4898], ["Si", 0.5, 0.6667, 0.4898], ["Si", 0.5, 0.1667, 0.4898], ["Si", 0.6667, 0.5, 0.4898], ["Si", 0.8333, 0.8333, 0.4898], ["Si", 0.6667, 1.0, 0.4898], ["Si", 0.8333, 0.3333, 0.4898], ["Si", 0.0, 0.6667, 0.4898], ["Si", 0.0, 0.1667, 0.4898], ["C", 0.1667, 0.6667, 0.476], ["C", 0.3333, 0.0, 0.476], ["C", 0.1667, 0.1667, 0.476], ["C", 0.3333, 0.5, 0.476], ["C", 0.5, 0.8333, 0.476], ["C", 0.5, 0.3333, 0.476], ["C", 0.6667, 0.6667, 0.476], ["C", 0.8333, 0.0, 0.476], ["C", 0.6667, 0.1667, 0.476], ["C", 0.8333, 0.5, 0.476], ["C", 0.0, 0.8333, 0.476], ["C", 0.0, 0.3333, 0.476], ["Si", 0.1667, 0.6667, 0.4347], ["Si", 0.3333, 0.0, 0.4347], ["Si", 0.1667, 0.1667, 0.4347], ["Si", 0.3333, 0.5, 0.4347], ["Si", 0.5, 0.8333, 0.4347], ["Si", 0.5, 0.3333, 0.4347], ["Si", 0.6667, 0.6667, 0.4347], ["Si", 0.8333, 0.0, 0.4347], ["Si", 0.6667, 0.1667, 0.4347], ["Si", 0.8333, 0.5, 0.4347], ["Si", 0.0, 0.8333, 0.4347], ["Si", 0.0, 0.3333, 0.4347], ["C", 1.0, 0.5, 0.421], ["C", 0.1667, 0.8333, 0.421], ["C", 0.0, 0.0, 0.421], ["C", 0.1667, 0.3333, 0.421], ["C", 0.3333, 0.6667, 0.421], ["C", 0.3333, 0.1667, 0.421], ["C", 0.5, 0.5, 0.421], ["C", 0.6667, 0.8333, 0.421], ["C", 0.5, 1.0, 0.421], ["C", 0.6667, 0.3333, 0.421], ["C", 0.8333, 0.6667, 0.421], ["C", 0.8333, 0.1667, 0.421], ["Si", 1.0, 0.5, 0.3796], ["Si", 0.1667, 0.8333, 0.3796], ["Si", 0.0, 0.0, 0.3796], ["Si", 0.1667, 0.3333, 0.3796], ["Si", 0.3333, 0.6667, 0.3796], ["Si", 0.3333, 0.1667, 0.3796], ["Si", 0.5, 0.5, 0.3796], ["Si", 0.6667, 0.8333, 0.3796], ["Si", 0.5, 1.0, 0.3796], ["Si", 0.6667, 0.3333, 0.3796], ["Si", 0.8333, 0.6667, 0.3796], ["Si", 0.8333, 0.1667, 0.3796], ["C", 0.1667, 0.6667, 0.3658], ["C", 0.3333, 0.0, 0.3658], ["C", 0.1667, 0.1667, 0.3658], ["C", 0.3333, 0.5, 0.3658], ["C", 0.5, 0.8333, 0.3658], ["C", 0.5, 0.3333, 0.3658], ["C", 0.6667, 0.6667, 0.3658], ["C", 0.8333, 0.0, 0.3658], ["C", 0.6667, 0.1667, 0.3658], ["C", 0.8333, 0.5, 0.3658], ["C", 0.0, 0.8333, 0.3658], ["C", 0.0, 0.3333, 0.3658], ["H", 0.1667, 0.6667, 0.3423], ["H", 0.3333, 0.0, 0.3423], ["H", 0.1667, 0.1667, 0.3423], ["H", 0.3333, 0.5, 0.3423], ["H", 0.5, 0.8333, 0.3423], ["H", 0.5, 0.3333, 0.3423], ["H", 0.6667, 0.6667, 0.3423], ["H", 0.8333, 0.0, 0.3423], ["H", 0.6667, 0.1667, 0.3423], ["H", 0.8333, 0.5, 0.3423], ["H", 0.0, 0.8333, 0.3423], ["H", 0.0, 0.3333, 0.3423], ["Si", 0.0034, 0.5049, 0.0008], ["Si", 0.1658, 0.8364, 0.999], ["Si", 0.9974, 0.0012, 0.0007], ["Si", 0.1657, 0.3357, 0.9974], ["Si", 0.334, 0.6713, 0.9987], ["Si", 0.3312, 0.1673, 0.9996], ["Si", 0.5, 0.5022, 0.9979], ["Si", 0.6695, 0.8362, 0.0018], ["Si", 0.498, 0.0045, 0.9998], ["Si", 0.6663, 0.3349, 0.9987], ["Si", 0.8334, 0.6714, 0.0], ["Si", 0.8328, 0.1679, 0.9985], ["C", 0.169, 0.6715, 0.0136], ["C", 0.3317, 0.0018, 0.0137], ["C", 0.1656, 0.1697, 0.0126], ["C", 0.3328, 0.5022, 0.0118], ["C", 0.5007, 0.837, 0.0129], ["C", 0.4998, 0.3353, 0.0125], ["C", 0.6656, 0.6668, 0.0137], ["C", 0.8337, 0.0036, 0.0144], ["C", 0.6669, 0.1695, 0.0129], ["C", 0.8331, 0.5027, 0.0126], ["C", 0.9998, 0.8355, 0.0138], ["C", 0.0003, 0.335, 0.0127], ["Si", 0.1675, 0.6678, 0.0549], ["Si", 0.3329, 0.0001, 0.0549], ["Si", 0.1664, 0.1676, 0.0546], ["Si", 0.3328, 0.5, 0.0541], ["Si", 0.4997, 0.8338, 0.0548], ["Si", 0.5, 0.3336, 0.0544], ["Si", 0.6663, 0.666, 0.055], ["Si", 0.8335, 0.001, 0.0553], ["Si", 0.6667, 0.1672, 0.0546], ["Si", 0.8329, 0.5002, 0.0547], ["Si", 0.0, 0.8335, 0.055], ["Si", 0.0003, 0.3332, 0.0545], ["C", 0.1667, 0.5, 0.0688], ["C", 0.3333, 0.8333, 0.0688], ["C", 0.1667, 1.0, 0.0688], ["C", 0.3333, 0.3333, 0.0688], ["C", 0.5, 0.6667, 0.0688], ["C", 0.5, 0.1667, 0.0688], ["C", 0.6667, 0.5, 0.0688], ["C", 0.8333, 0.8333, 0.0688], ["C", 0.6667, 1.0, 0.0688], ["C", 0.8333, 0.3333, 0.0688], ["C", 0.0, 0.6667, 0.0688], ["C", 0.0, 0.1667, 0.0688], ["Si", 0.1667, 0.5, 0.1103], ["Si", 0.3333, 0.8333, 0.1103], ["Si", 0.1667, 1.0, 0.1103], ["Si", 0.3333, 0.3333, 0.1103], ["Si", 0.5, 0.6667, 0.1103], ["Si", 0.5, 0.1667, 0.1103], ["Si", 0.6667, 0.5, 0.1103], ["Si", 0.8333, 0.8333, 0.1103], ["Si", 0.6667, 1.0, 0.1103], ["Si", 0.8333, 0.3333, 0.1103], ["Si", 0.0, 0.6667, 0.1103], ["Si", 0.0, 0.1667, 0.1103], ["C", 0.1667, 0.6667, 0.1241], ["C", 0.3333, 0.0, 0.1241], ["C", 0.1667, 0.1667, 0.1241], ["C", 0.3333, 0.5, 0.1241], ["C", 0.5, 0.8333, 0.1241], ["C", 0.5, 0.3333, 0.1241], ["C", 0.6667, 0.6667, 0.1241], ["C", 0.8333, 0.0, 0.1241], ["C", 0.6667, 0.1667, 0.1241], ["C", 0.8333, 0.5, 0.1241], ["C", 0.0, 0.8333, 0.1241], ["C", 0.0, 0.3333, 0.1241], ["Si", 0.1667, 0.6667, 0.1654], ["Si", 0.3333, 0.0, 0.1654], ["Si", 0.1667, 0.1667, 0.1654], ["Si", 0.3333, 0.5, 0.1654], ["Si", 0.5, 0.8333, 0.1654], ["Si", 0.5, 0.3333, 0.1654], ["Si", 0.6667, 0.6667, 0.1654], ["Si", 0.8333, 0.0, 0.1654], ["Si", 0.6667, 0.1667, 0.1654], ["Si", 0.8333, 0.5, 0.1654], ["Si", 0.0, 0.8333, 0.1654], ["Si", 0.0, 0.3333, 0.1654], ["C", 1.0, 0.5, 0.1791], ["C", 0.1667, 0.8333, 0.1791], ["C", 0.0, 0.0, 0.1791], ["C", 0.1667, 0.3333, 0.1791], ["C", 0.3333, 0.6667, 0.1791], ["C", 0.3333, 0.1667, 0.1791], ["C", 0.5, 0.5, 0.1791], ["C", 0.6667, 0.8333, 0.1791], ["C", 0.5, 1.0, 0.1791], ["C", 0.6667, 0.3333, 0.1791], ["C", 0.8333, 0.6667, 0.1791], ["C", 0.8333, 0.1667, 0.1791], ["Si", 1.0, 0.5, 0.2206], ["Si", 0.1667, 0.8333, 0.2206], ["Si", 0.0, 0.0, 0.2206], ["Si", 0.1667, 0.3333, 0.2206], ["Si", 0.3333, 0.6667, 0.2206], ["Si", 0.3333, 0.1667, 0.2206], ["Si", 0.5, 0.5, 0.2206], ["Si", 0.6667, 0.8333, 0.2206], ["Si", 0.5, 1.0, 0.2206], ["Si", 0.6667, 0.3333, 0.2206], ["Si", 0.8333, 0.6667, 0.2206], ["Si", 0.8333, 0.1667, 0.2206], ["C", 0.1667, 0.6667, 0.2344], ["C", 0.3333, 0.0, 0.2344], ["C", 0.1667, 0.1667, 0.2344], ["C", 0.3333, 0.5, 0.2344], ["C", 0.5, 0.8333, 0.2344], ["C", 0.5, 0.3333, 0.2344], ["C", 0.6667, 0.6667, 0.2344], ["C", 0.8333, 0.0, 0.2344], ["C", 0.6667, 0.1667, 0.2344], ["C", 0.8333, 0.5, 0.2344], ["C", 0.0, 0.8333, 0.2344], ["C", 0.0, 0.3333, 0.2344], ["H", 0.1667, 0.6667, 0.2578], ["H", 0.3333, 0.0, 0.2578], ["H", 0.1667, 0.1667, 0.2578], ["H", 0.3333, 0.5, 0.2578], ["H", 0.5, 0.8333, 0.2578], ["H", 0.5, 0.3333, 0.2578], ["H", 0.6667, 0.6667, 0.2578], ["H", 0.8333, 0.0, 0.2578], ["H", 0.6667, 0.1667, 0.2578], ["H", 0.8333, 0.5, 0.2578], ["H", 0.0, 0.8333, 0.2578], ["H", 0.0, 0.3333, 0.2578], ["O", 0.581, 0.2598, 0.8713], ["O", 0.9548, 0.117, 0.9057], ["Ho", 0.3744, 0.9779, 0.8023], ["Ho", 0.9234, 0.7058, 0.8103], ["Ga", 0.3013, 0.3933, 0.7242], ["O", 0.0057, 0.4021, 0.8079], ["O", 0.3748, 0.3078, 0.7492], ["Ho", 0.4871, 0.1716, 0.9331], ["Ho", 0.2202, 0.7711, 0.8662], ["O", 0.9326, 0.3497, 0.7477], ["O", 0.8318, 0.6653, 0.637], ["O", 0.3255, 0.1629, 0.9637], ["Ga", 0.8276, 0.8348, 0.9427], ["Ga", 0.327, 0.4641, 0.8435], ["O", 0.3502, 0.7087, 0.6936], ["Ho", 0.6684, 0.9093, 0.8083], ["O", 0.1597, 0.7574, 0.8174], ["Ho", 0.0571, 0.2344, 0.8151], ["O", 0.0324, 0.517, 0.6953], ["Ga", 0.4811, 0.7222, 0.8787], ["O", 0.5046, 0.5069, 0.9624], ["O", 0.8308, 0.2088, 0.696], ["O", 0.163, 0.3356, 0.9603], ["O", 0.9932, 0.9924, 0.6383], ["O", 0.316, 0.4631, 0.8027], ["Ho", 0.5807, 0.0571, 0.8665], ["O", 0.5935, 0.6064, 0.7512], ["O", 0.6256, 0.0979, 0.8133], ["O", 0.6747, 0.5175, 0.9087], ["O", 0.3624, 0.1992, 0.8075], ["O", 0.8812, 0.0351, 0.8304], ["Ho", 0.855, 0.9154, 0.8758], ["O", 0.4482, 0.4606, 0.6954], ["O", 0.9747, 0.8723, 0.9145], ["O", 0.0186, 0.5061, 0.6367], ["O", 0.3146, 0.6286, 0.8516], ["Ga", 0.8485, 0.1908, 0.9236], ["O", 0.2679, 0.0214, 0.9065], ["O", 0.7359, 0.9361, 0.7567], ["Ga", 0.6283, 0.5845, 0.7129], ["O", 0.3618, 0.9926, 0.8497], ["O", 0.8064, 0.6081, 0.7061], ["O", 0.4016, 0.5815, 0.9075], ["O", 0.8807, 0.7291, 0.8545], ["O", 0.4207, 0.8485, 0.8927], ["O", 0.5358, 0.008, 0.714], ["Ho", 0.5243, 0.4614, 0.7927], ["O", 0.1657, 0.3135, 0.6382], ["Ho", 0.469, 0.6453, 0.664], ["Ho", 0.8459, 0.5092, 0.9356], ["O", 0.1627, 0.8462, 0.6363], ["O", 0.6794, 0.8377, 0.9658], ["Ho", 0.3561, 0.198, 0.8642], ["O", 0.3375, 0.6807, 0.9623], ["O", 0.3477, 0.1825, 0.6383], ["O", 0.6479, 0.3044, 0.7527], ["O", 0.1978, 0.2756, 0.8531], ["O", 0.8295, 0.1597, 0.9632], ["O", 0.1205, 0.6755, 0.7526], ["O", 0.5755, 0.2774, 0.6888], ["Ga", 0.7555, 0.776, 0.7641], ["O", 0.1033, 0.6796, 0.9081], ["O", 0.7479, 0.4771, 0.8112], ["Ho", 0.8305, 0.8147, 0.6668], ["O", 0.6598, 0.3111, 0.6357], ["O", 0.8255, 0.1691, 0.6371], ["Ho", 0.9283, 0.1246, 0.7299], ["Ga", 0.1001, 0.5171, 0.7322], ["Ho", 0.2207, 0.6083, 0.7922], ["Ga", 0.131, 0.8498, 0.9254], ["Ho", 0.7952, 0.3919, 0.7148], ["O", 0.9342, 0.3834, 0.9137], ["O", 0.1642, 0.8385, 0.9636], ["Ho", 0.1843, 0.6993, 0.6632], ["O", 0.376, 0.2973, 0.9099], ["O", 0.0127, 0.5158, 0.9651], ["Ga", 0.2474, 0.1628, 0.7744], ["O", 0.6509, 0.0941, 0.9124], ["O", 0.4922, 0.0092, 0.9637], ["Ho", 0.0056, 0.3317, 0.6641], ["O", 0.988, 0.9959, 0.9645], ["O", 0.6931, 0.8182, 0.9104], ["O", 0.9386, 0.8103, 0.7673], ["O", 0.9709, 0.9659, 0.7031], ["Ho", 0.4938, 0.8061, 0.7313], ["O", 0.3195, 0.657, 0.6345], ["O", 0.508, 0.4885, 0.6366], ["Ho", 0.0855, 0.85, 0.7319], ["Ho", 0.7816, 0.3116, 0.7899], ["Ho", 0.1484, 0.1465, 0.9322], ["Ho", 0.699, 0.495, 0.8624], ["Ho", 0.6324, 0.1116, 0.6676], ["O", 0.8348, 0.6796, 0.9633], ["Ho", 0.1643, 0.518, 0.9332], ["O", 0.4891, 0.9783, 0.6358], ["O", 0.6588, 0.8144, 0.6377], ["O", 0.5, 0.4632, 0.8463], ["Ho", 0.4459, 0.1403, 0.7266], ["O", 0.2476, 0.0096, 0.7005], ["O", 0.2668, 0.0048, 0.7614], ["Ga", 0.5213, 0.3374, 0.6543], ["O", 0.0744, 0.1568, 0.7707], ["O", 0.2714, 0.5286, 0.744], ["O", 0.1351, 0.2717, 0.7023], ["O", 0.6947, 0.7125, 0.8025], ["Ga", 0.4961, 0.4867, 0.9231], ["O", 0.6243, 0.8587, 0.8551], ["O", 0.434, 0.8184, 0.7834], ["Ho", 0.1625, 0.1107, 0.6711], ["O", 0.639, 0.7569, 0.6983], ["O", 0.6678, 0.3367, 0.9619], ["Ho", 0.531, 0.8619, 0.9368]]}, "definitions": "The barrier for holes is the channel's valence edge less the insulator's, and that for electrons is the insulator's conduction edge less the channel's. By our own rule, the glass's valence edge passes over one filled level for every 20 anions, which in oxides usually puts it 0.2 to 0.7 eV under the highest, and with nitrogen can put it further. Its conduction edge passes over up to as many empty levels that are spread over fewer than ten atoms.", "run_times": ["r²SCAN and HSE06 on the channel's crystal in our DFT code (8 atoms): 8 s on 16 vCPUs (Intel Xeon).", "melt, quench and vibrations of the glass with PET-MAD, 6 runs (100 atoms): 2,254 to 2,942 s each on 4 vCPUs (AMD EPYC).", "r²SCAN relaxation of the glass in our DFT code, 6 runs (100 atoms): 134 to 312 s each on 16 vCPUs (AMD EPYC, Intel Xeon).", "levels of the glass in our DFT code, once with HSE06 and twice with dielectric-dependent PBE0, 6 runs (100 atoms): 242 to 301 s each on 16 vCPUs (AMD EPYC).", "melt and quench of the insulator on the channel with PET-MAD, 10 runs (280 atoms): 813 to 2,110 s each on 16 vCPUs (AMD EPYC, Intel Xeon).", "r²SCAN relaxation of the stack in our DFT code, 10 runs (376 atoms): 216 to 503 s each on 16 vCPUs (AMD EPYC, Intel Xeon)."]}